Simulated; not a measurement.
{"formula": "CuWO4", "space_group": "P2_1/c", "property": "band gap", "method": {"name": "HSE06, without phonons or spin–orbit coupling, but for the values that name the coupling", "program": "dft", "known_error": "In our tests on nine magnetic oxides of copper, HSE06's gap was always wider than the measured one, by 1.4 eV on average."}, "notes": ["Whether the gap is direct is judged in the zone of the magnetic cell, which is twice as large as the crystal's primitive cell and folds its bands.", "That is with the moments along c, and is only an estimate, since a magnet's band edges may be other states in the two methods.", "The remaining notes are on the crystal's structure and ground state.", "r²SCAN can choose the wrong magnetic order, or give one to a crystal that really has none."], "caution": "The crystal's structure or ground state is in some doubt; see the notes after the results.", "structure": {"cell": {"a": 5.366, "b": 4.636, "c": 5.608, "beta": 109.47}, "sites": [["Cu", "2a", 0, 0, 0], ["W", "2d", 0.5, 0, 0.5], ["O", "4e", 0.1907, 0.2033, 0.4181], ["O", "4e", 0.3547, 0.7081, 0.6809]], "relaxed_in": "r²SCAN", "starting_structure": "a calculated one from the Open Quantum Materials Database"}, "values": {"band_gap_eV": 2.22, "gap_type": "direct", "least_direct_gap_eV": 2.22, "band_gap_with_spin_orbit_eV": 2.21, "sizes_of_the_largest_moments_within_atomic_spheres_μB": {"Cu": 0.76}}, "measured": ["Measured on CuWO4 (phase not stated): band gap 2.3 eV (approximate, n-type).", "Measured on CuWO4 (P-1): ordered moment 0.67 μB (for Cu).", "Measured on CuWO4 (triclinic cuproscheelite, P-1): ordered moment 0.67 μB (for Cu)."], "ground_state": {"method": "r²SCAN", "program": "dft", "energy_above_hull_meV_per_atom": 94, "band_gap_eV": 0.93, "band_gap_with_spin_orbit_eV": 0.92, "magnetic_order": "antiferromagnetic"}, "notes_on_the_results": {"notes": ["The gap with spin–orbit coupling is HSE06's, less the 0.01 eV that the coupling takes from the gap in r²SCAN on this structure.", "The remaining notes are on the crystal's structure and ground state.", "Another structure of this formula, a measured one (COD 2101692) in space group P-1, lies 89 meV per atom below the crystal."]}, "run_times": {"this_property": ["HSE06 single point with band energies (24 atoms, 32 k-points, bands at 6 k-points, spin-polarised): 73 s on 16 vCPUs (AMD EPYC)."]}}